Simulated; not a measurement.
{"formula": "Al12Si", "space_group": "Im-3", "property": "surface energy and work function", "of": {"face": "(1 0 0)", "termination": "4 Al, with Al4Si at 1.43 Å beneath it as cut"}, "method": {"name": "r²SCAN on a slab", "program": "dft", "known_error": "In our r²SCAN tests, work functions were 0.2 eV too low on average and up to 0.7 (37 faces of 16 crystals), and five elements' mean surface energies within 21% of measurement; compounds' are untested."}, "notes": ["The surface stress is rough: in our test on one face of a metal, it went from 0.8 to 1.9 N/m with the mesh and the thickness.", "The cut breaks 42.1 Al–Al (2.78 to 2.86 Å) and 7.0 Al–Si (2.72 Å) bonds per nm², for the two new faces together.", "The slab is bare and stoichiometric. A learned potential (PET-OMat) chose its cut and starting positions, from which r²SCAN relaxed it. A reconstruction may have been missed, and no other thickness was tried."], "structure": {"cell": {"a": 7.553}, "sites": [["Al", "24g", 0, 0.1865, 0.3074], ["Si", "2a", 0, 0, 0]], "relaxed_in": "r²SCAN", "starting_structure": "a calculated one from the Open Quantum Materials Database", "slab": {"atoms": 39, "thickness_A": 11.3, "surface_cell": {"a": 7.55, "b": 7.55, "gamma": 90.0}}}, "values": {"surface_energy_J_per_m2": 0.96, "work_function_eV": 4.11, "tensile_surface_stress_averaged_over_directions_N_per_m": 1.4, "outer_atoms_move_out_from_slab_middle_A": {"Al": -0.13}}, "ground_state": {"method": "r²SCAN", "program": "dft", "energy_above_hull_meV_per_atom": 128, "magnetic_order": "none"}, "notes_on_the_results": {"notes": ["Another cut of this face gives 0.9 J/m², as the mean of its two sides."]}, "run_times": {"this_property": ["The learned potential PET-OMat, first guess at the structure, which DFT may not use (13 atoms): 11 s on 4 vCPUs (AMD EPYC).", "The learned potential PET-OMat, screening and relaxations of candidate slabs, 4 runs: from 37 s (at most 112 atoms, 1 face) to 2.9 min (at most 112 atoms, 8 faces) on 16 vCPUs, summing to 6.6 min.", "r²SCAN relaxation in a fixed cell, 5 runs (cell with vacuum): from 13 s (39 atoms, 25 k-points, 4 steps) to 45 s (52 atoms, 20 k-points, 5 steps) on 16 vCPUs, summing to 2.1 min.", "r²SCAN single point, 9 runs: from 17 s (26 atoms, 81 k-points, cell with vacuum) to 84 s (13 atoms, 1,053 k-points) on 16 vCPUs, summing to 6.4 min.", "Together these used 4.0 vCPU-hours.", "These runs were for 5 cuts of its faces together."]}}